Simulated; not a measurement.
{"formula": "Sr2Mg4Sn3Ge", "space_group": "P-4m2", "property": "Mössbauer parameters", "of": {"nucleus": "119Sn"}, "method": {"name": "r²SCAN", "program": "dft", "known_error": "In our tests its isomer shifts missed 27 measured ones by 0.12 mm/s on average, and its splittings were typically a quarter off, and too large for tin(II)."}, "notes": ["The parameters are for atoms at rest. Velocities are for the γ ray of 23.87 keV. The splitting has the sign of eQVzz, for the excited level's tabulated quadrupole moment Q of −132 mb (Stone, IAEA, INDC(NDS)-0833, 2021). A site's number counts its element's sites in the structure's order.", "The isomer shift is against CaSnO₃ or SnO₂, from the density at the nucleus by a straight line that is fitted to the measured shifts of 27 sites. How well it ranks similar crystals hasn't been tested.", "Spin–orbit coupling is left out, which can move the gradients at and beside Sn. In our tests it moved some heavy elements' by next to nothing, and Bi's in Bi₂Se₃ by over half."], "values": {"sites": {"Sn1": {"isomer_shift_mm_per_s": 2.19, "quadrupole_splitting_mm_per_s": 1.92, "Vzz_1e21_V_per_m2": -23.1, "asymmetry": 0, "Vzz_axis": "along c"}, "Sn2": {"isomer_shift_mm_per_s": 1.79, "quadrupole_splitting_mm_per_s": 0.18, "Vzz_1e21_V_per_m2": -2.16, "asymmetry": 0.1, "Vzz_axis": "along c (towards a neighbouring Mg)"}}, "mean_isomer_shift_mm_per_s": 1.93}, "structure": {"cell": {"a": 4.732, "c": 12.025}, "sites": [["Sr", "2g", 0, 0.5, 0.2598], ["Mg", "1a", 0, 0, 0], ["Mg", "1b", 0.5, 0.5, 0], ["Mg", "2g", 0, 0.5, 0.6283], ["Sn", "1c", 0.5, 0.5, 0.5], ["Sn", "2g", 0, 0.5, 0.8581], ["Ge", "1d", 0, 0, 0.5]], "relaxed_in": "r²SCAN", "starting_structure": "a calculated one from the Alexandria database"}, "ground_state": {"method": "r²SCAN", "program": "dft", "energy_above_hull_meV_per_atom": 53, "magnetic_order": "none"}, "notes_on_the_results": {"notes": ["At Sn2, a coarser mesh of k-points changes the quadrupole splitting by 0.04 mm/s.", "By Löwdin's projections, Sn1's valence shell holds 1.59 s and 3.34 p electrons, of which the p orbital along the axis of Vzz holds 1.38 electrons, and the two across it 0.98 each on average; Sn2's valence shell holds 1.54 s and 4.09 p electrons, of which the p orbital along the axis of Vzz holds 1.40 electrons, and the two across it 1.35 each on average. These counts move charge from anions to cations, so they compare only between sites with like neighbours, and to about 0.03 electron. In our tests such counts followed large changes of a gradient, but not always those of about 10%. In a few test crystals an s electron was worth about +3.6 mm/s of shift, and a p electron −0.4."]}, "run_times": {"this_property": ["r²SCAN single point with electric field gradients, 2 runs (10 atoms): 14 s (726 k-points) and 20 s (1,440 k-points) on 16 vCPUs (AMD EPYC).", "r²SCAN single point (10 atoms, 324 k-points): 35 s on 4 vCPUs (AMD EPYC).", "Together these used 11 vCPU-minutes."]}}